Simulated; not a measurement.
{"series": "Defects on a site of Ta in rock-salt TaC", "what_changes": "the guest", "about": "These values are gathered from the members' own records, and the series may have further members that aren't given here. A pair of members is compared in the methods that have both. The methods disagree on it if two put it in opposite orders, each by more than any stated margin, and it's otherwise too close to tell if one is within that margin. Signs are counted likewise. A percentage is null where the mean size is within the margin. Agreement between methods doesn't show that they're right.", "quantities": [{"quantity": "the relaxation volume, in Å³", "methods_and_checks": ["Plane-wave PAW DFT, from supercells' stresses, with each method on its own lattice. On about 4×4×4 k-points the main method (PBEsol, or RPBE in Fe, Co and Ni) missed 63 measured volumes of solutes and vacancies in elemental metals by just over 25% of their mean size on average, with every clear sign right, which narrowly fails a mark that was set beforehand. It was worst in iron and for both vacancies that were checked, whose contractions came out about twice the measured ones. No compound was checked. The series' departures from straight lines depend on the k-mesh, and are unsure."], "members": [{"member": "Ag on a site of Ta", "PBEsol": 3.2, "r²SCAN": 3.7, "RPBE": 3.9}, {"member": "Al on a site of Ta", "PBEsol": -2.5, "r²SCAN": -2.7, "RPBE": -2.6}, {"member": "Au on a site of Ta", "PBEsol": 3.8, "r²SCAN": 4.4, "RPBE": 4.5}, {"member": "Be on a site of Ta", "PBEsol": -3.1, "r²SCAN": -2.6, "RPBE": -2.9}, {"member": "Cd on a site of Ta", "PBEsol": 4.2, "r²SCAN": 4.5, "RPBE": 4.8}, {"member": "Co on a site of Ta", "PBEsol": -2.4, "r²SCAN": -1.9, "RPBE": -2.0}, {"member": "Cr on a site of Ta", "PBEsol": -3.5, "r²SCAN": -2.6, "RPBE": -3.1}, {"member": "Cu on a site of Ta", "PBEsol": -0.6, "r²SCAN": -0.4, "RPBE": -0.2}, {"member": "Fe on a site of Ta", "PBEsol": -2.5, "r²SCAN": -1.6, "RPBE": -1.9}, {"member": "Ga on a site of Ta", "PBEsol": -0.7, "r²SCAN": -0.7, "RPBE": -0.4}, {"member": "Ge on a site of Ta", "PBEsol": 0.3, "r²SCAN": 0.3, "RPBE": 0.7}, {"member": "Hf on a site of Ta", "PBEsol": 2.1, "r²SCAN": 2.3, "RPBE": 2.4}, {"member": "In on a site of Ta", "PBEsol": 4.1, "r²SCAN": 4.2, "RPBE": 4.6}, {"member": "Ir on a site of Ta", "PBEsol": -0.9, "r²SCAN": -0.6, "RPBE": -0.6}, {"member": "Li on a site of Ta", "PBEsol": -1.9, "r²SCAN": -1.8, "RPBE": -1.8}, {"member": "Mg on a site of Ta", "PBEsol": -0.2, "r²SCAN": -0.3, "RPBE": -0.1}, {"member": "Mn on a site of Ta", "PBEsol": -3.4, "r²SCAN": -1.0, "RPBE": -2.1}, {"member": "Mo on a site of Ta", "PBEsol": -1.4, "r²SCAN": -1.3, "RPBE": -1.4}, {"member": "Nb on a site of Ta", "PBEsol": 0.2, "r²SCAN": 0.3, "RPBE": 0.2}, {"member": "Ni on a site of Ta", "PBEsol": -0.6, "r²SCAN": -0.2, "RPBE": -0.2}, {"member": "P on a site of Ta", "PBEsol": -3.2, "r²SCAN": -3.0, "RPBE": -3.1}, {"member": "Pd on a site of Ta", "PBEsol": 1.0, "r²SCAN": 1.6, "RPBE": 1.7}, {"member": "Pt on a site of Ta", "PBEsol": 0.8, "r²SCAN": 1.2, "RPBE": 1.3}, {"member": "Re on a site of Ta", "PBEsol": -2.0, "r²SCAN": -1.9, "RPBE": -2.0}, {"member": "Rh on a site of Ta", "PBEsol": -1.0, "r²SCAN": -0.6, "RPBE": -0.6}, {"member": "Ru on a site of Ta", "PBEsol": -1.8, "r²SCAN": -1.5, "RPBE": -1.6}, {"member": "S on a site of Ta", "PBEsol": -1.0, "r²SCAN": 0.4, "RPBE": 0.0}, {"member": "Sb on a site of Ta", "PBEsol": 5.2, "r²SCAN": 5.3, "RPBE": 5.8}, {"member": "Sc on a site of Ta", "PBEsol": 1.1, "r²SCAN": 1.4, "RPBE": 1.4}, {"member": "Si on a site of Ta", "PBEsol": -3.3, "r²SCAN": -3.4, "RPBE": -3.3}, {"member": "Sn on a site of Ta", "PBEsol": 4.2, "r²SCAN": 4.2, "RPBE": 4.7}, {"member": "Ti on a site of Ta", "PBEsol": -1.8, "r²SCAN": -1.7, "RPBE": -1.7}, {"member": "W on a site of Ta", "PBEsol": -1.5, "r²SCAN": -1.5, "RPBE": -1.6}, {"member": "Y on a site of Ta", "PBEsol": 6.3, "r²SCAN": 6.8, "RPBE": 6.8}, {"member": "Zn on a site of Ta", "PBEsol": -0.5, "r²SCAN": -0.3, "RPBE": -0.1}, {"member": "Zr on a site of Ta", "PBEsol": 2.9, "r²SCAN": 3.2, "RPBE": 3.1}, {"member": "a vacancy of Ta", "PBEsol": -2.8, "r²SCAN": -2.5, "RPBE": -2.7}, {"member": "vanadium on a site of Ta", "PBEsol": -3.5, "r²SCAN": -2.6, "RPBE": -3.3}], "agreement": {"margin": 0.7, "all methods": {"on_each_member's_sign": {"agree": 28, "disagree": 0, "too_close_to_tell": 10}, "on_each_pair's_order": {"agree": 549, "disagree": 4, "too_close_to_tell": 150}}, "r²SCAN against PBEsol": {"on_each_member's_sign": {"agree": 28, "disagree": 0, "too_close_to_tell": 10}, "on_each_pair's_order": {"agree": 552, "disagree": 4, "too_close_to_tell": 147}, "mean_difference": 0.363, "mean_absolute_difference_as_percent_of_the_mean_size": 17.1, "mean_absolute_difference_in_changes_between_members_as_percent_of_their_mean_size": 14.6}, "RPBE against PBEsol": {"on_each_member's_sign": {"agree": 28, "disagree": 0, "too_close_to_tell": 10}, "on_each_pair's_order": {"agree": 565, "disagree": 0, "too_close_to_tell": 138}, "mean_difference": 0.35, "mean_absolute_difference_as_percent_of_the_mean_size": 16.0, "mean_absolute_difference_in_changes_between_members_as_percent_of_their_mean_size": 10.8}}}]}